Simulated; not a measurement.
{"formula": "Mg2MnO4", "space_group": "P4_122", "property": "relaxed structure and formation energy", "method": {"name": "r²SCAN+U (U = 1.7 eV on Mn)", "program": "dft", "known_error": "On oxides and halides with a U in our tests, it missed measured formation enthalpies by 0.03 eV per atom and volumes by 1% on average. Its competing phases and elements may have used any of our builds. Put on one zero, their energies agreed within 0.13 meV per atom in nine of ten, but about one magnetic run in fifty ended in another state."}, "notes": ["A learned potential took the relaxation's first steps, and DFT finished it. No distortion of lower symmetry was looked for, except any that an order of spins or orbitals brings, so the crystal may be unstable against one.", "The hull is built from a list of measured and predicted phases of these elements, in the same method. Most of those were relaxed by a learned potential and then loosely by DFT, which in a few left the potential's cell as it was.", "The energies of the metals with a U, and of O₂, F₂ and Cl₂, each have a shift that is fitted to measured formation enthalpies.", "A label such as Mg1 counts that element's sites, in the structure's order.", "The formation energy is relative to hcp Mg, Mn's fitted energy and O₂'s fitted energy.", "In our tests on oxides, the gap in r²SCAN with a U missed measured ones by 0.5 eV on average, and was about as often too wide as too narrow.", "r²SCAN+U can choose the wrong magnetic order, or give one to a crystal that really has none."], "caution": "Some of these results are doubtful; see the notes after them.", "structure": {"cell": {"a": 5.904, "c": 8.231}, "sites": [["Mg", "4a", 0, 0.2527, 0], ["Mg", "4c", 0.2496, 0.2496, 0.375], ["Mn", "4b", 0.5, 0.2506, 0], ["O", "8d", 0.0334, 0.2684, 0.7495], ["O", "8d", 0.2657, 0.4827, 0.9817]], "relaxed_in": "r²SCAN+U (U = 1.7 eV on Mn)", "before_relaxation": {"source": "a guess, made by putting other elements into another crystal's structure, and relaxing or resizing it with learned potentials", "space_group": "P4_122", "cell": {"a": 5.888, "c": 8.252}, "sites": [["Mg", "4a", 0, 0.2551, 0], ["Mg", "4c", 0.2482, 0.2482, 0.375], ["Mn", "4b", 0.5, 0.2517, 0], ["O", "8d", 0.0349, 0.2682, 0.7499], ["O", "8d", 0.2662, 0.4847, 0.9807]]}}, "values": {"formation_energy_eV_per_atom": -2.598, "energy_above_hull_meV_per_atom": 0, "band_gap_eV": 2.73, "gap_is_direct": false, "least_direct_gap_eV": 2.82, "density_g_per_cm3": 3.88, "volume_Å3_per_atom": 10.25, "magnetic_order": "ferromagnetic", "kind_of_order_is_decided_in_this_method": false, "net_moment_μB_per_formula_unit": 3.0, "dimensions_of_bonding": 3, "is_polar": false, "nearest_neighbours_Å": {"Mn–O": 1.87, "Mg–O": 1.96}, "neighbours": {"Mg1": "6 O (2 at 2.05, 2 at 2.07 and 2 at 2.08 Å) [MgO₆ octahedron, angles 80 to 101°]", "Mg2": "4 O (2 at 1.96 and 2 at 1.97 Å) [MgO₄ tetrahedron]", "Mn": "6 O (2 at 1.87, 2 at 1.91 and 2 at 1.95 Å) [MnO₆ octahedron, angles 82 to 95°]", "O1": "1 Mn at 1.87 Å and 3 Mg (1 at 1.96, 1 at 2.05 and 1 at 2.07 Å)", "O2": "2 Mn at 1.91 and 1.95 Å and 2 Mg at 1.97 and 2.08 Å"}, "shortest_distances_of_other_pairs_Å": {"Mg–Mn": 2.92, "Mn–Mn": 2.93, "Mg–Mg": 2.95}, "lowest_mixture_of_other_formulas": [{"formula": "MgMnO3", "space_group": "R-3", "share_of_atoms": 0.571, "formation_energy_eV_per_atom": -2.39, "structure_is_from": "the Materials Project"}, {"formula": "Mg6MnO8", "space_group": "Fm-3m", "share_of_atoms": 0.429, "formation_energy_eV_per_atom": -2.85, "structure_is_from": "the Materials Project"}], "energy_above_that_mixture_meV_per_atom": -11}, "measured": ["Measured on Mg2MnO4 (Fd-3m): density 3630 kg/m³, or 3.63 g/cm³.", "Measured on Mg2MnO4 (Fd-3m): density 3630 kg/m³."], "notes_on_the_results": {"notes": ["Through its 6 O, Mg1 shares edges with 2 Mg and 4 Mn, and corners with 6 Mg (Mg–O–Mg 116 to 120°). Through its 4 O, Mg2 shares corners with 6 Mg (Mg–O–Mg 116 to 120°) and 6 Mn. Through its 6 O, Mn shares edges with 4 Mg and 2 Mn, and corners with 6 Mg.", "Another structure of this formula, one from Alexandria in space group Cmmm, lies 9 meV per atom above the crystal.", "The relaxed crystal is itself among the listed phases, one built by analogy with a form of Mg₂TiO₄.", "The magnetic order is undecided, since the lowest states are too close to rank with confidence.", "The gap depends on the order: in r²SCAN+U and on the same k-points, another state, with opposed spins and no net moment, has a gap that is 0.23 eV wider.", "Occupations of the d shells' natural orbitals, out of 1 for each spin, with U = 1.7 eV on Mn: Mn, majority 0.99 × 3, 0.49, 0.48 and minority 0.33, 0.32, 0.12 × 3.", "The band gap is indirect, from X to a point near k = (0.5, 0.5, 0.23). Both edges of the gap belong to the majority spin. The least direct gap within one spin lies at a point near k = (0.5, 0.5, 0.27). Here k is in the reciprocal axes of the conventional cell."]}, "run_times": {"relaxation_and_ground_state": ["The learned potential PET-OMat, first guess at the structure, which DFT may not use (28 atoms): 10 s on 4 vCPUs (AMD EPYC).", "r²SCAN+U single point, 4 runs (28 atoms, spin-polarised): from 20 s (32 k-points, light settings) to 32 s (36 k-points) on 4 vCPUs (AMD EPYC), summing to 98 s.", "r²SCAN+U single point, 10 runs (spin-polarised): from 11 s (56 atoms, 16 k-points, light settings) to 32 s (56 atoms, 96 k-points) on 16 vCPUs (AMD EPYC), summing to 2.6 min.", "r²SCAN+U relaxation (28 atoms, 36 k-points, spin-polarised, 6 steps): 14 s on 16 vCPUs (AMD EPYC).", "r²SCAN+U single point (28 atoms, 36 k-points, light settings): 38 s on 4 vCPUs (AMD EPYC).", "r²SCAN+U single point with band energies, 2 runs (28 atoms, 192 k-points, spin-polarised): 32 s (bands at 54 k-points) and 48 s (bands at 66 k-points) on 16 vCPUs (AMD EPYC).", "Together these used 77 vCPU-minutes."]}}